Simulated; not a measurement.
{"material": "amorphous SiO₂/largely crystalline HfO₂ with an oxide layer of 75% Ba and 25% Dy", "family": "dipole layers between amorphous silica and largely crystalline hafnia", "design": {"dopant": "Ba", "codopant": "Dy", "share": 25}, "added_cations_1e14_per_cm2": {"Ba": 5.44, "Dy": 1.81}, "method": "Learned potentials made this structure. NEP89 quenched the two films, and PET-MAD relaxed them, and then, with every mass set to 25 u, melted the middle of the stack at 5000 K, held it at 3200 K for 4.5 ps, cooled it to 1400 K in 9 ps and then to 100 K, and relaxed it. r²SCAN in our DFT code at 500 eV (PAW, Γ point, dipole correction) then relaxed it for up to 12 steps, towards 0.12 eV/Å. Atoms tagged 0 stayed where the potentials put them, and those tagged 2 moved as one body. The undoped stacks' and crystalline oxides' values were calculated beforehand in our DFT code, with the same PAW files. A threshold shift is the vacuum step of a blank, which is the same stack with a layer of HfO₂, less this stack's. The learned potential is poor for open 4f shells, so it melted Y in place of Dy, and only the DFT relaxation tells the two apart. There Dy is trivalent, with its 4f electrons held in the core, so their levels are left out of the gap.", "check_against_measurements": "This method missed its check: for six elements, differences between mean shifts were 0.32 V off, where 0.25 was allowed and predicting no change gives 0.44. That supports a large change's direction, and not its size. The other quantities are unchecked. No measured shift was compared for Ba. Measured with Dy alone, in other stacks: about −0.25 V from a 1 nm cap, of which an unknown share reached the interface (Van Elshocht et al., Journal of Vacuum Science and Technology B 27, 209, 2009).", "limits": "There is no silicon channel, gate metal or fixed charge, and the layer was put at the interface by hand. The potentials have no explicit long-range electrostatics. PET-MAD's energies favour large dipoles more than r²SCAN's do, so it probably exaggerates differences between layers. The slab's free faces can set its gap. The melt's height is fixed by an assumed volume for each oxide, which the added thickness mostly repeats.", "note": "This is one small glass. Its step scatters from glass to glass by 0.6 to 1.2 V, depending on the layer, so only the mean of many is a prediction. A state's shares are as our DFT code divides it among the atoms, and another division would give other shares.", "caution": "Some of these results are doubtful; see the notes after them.", "zero_of_the_shifts": "The blank only adds HfO₂ to HfO₂, which should shift nothing, yet its vacuum step lies 0.26 ± 0.05 V from that of the stack with no layer, for an unknown cause. So the zero of these shifts is unsure by about that much, and those from the blank were mostly more negative than the measured ones.", "threshold_shift_of_all_cells_V": {"mean": -1.202, "standard_error": 0.08, "cells": 128, "mean_from_the_stack_with_no_layer": -0.937}, "r2SCAN": {"vacuum_step_hafnia_less_silica_eV": 1.029, "slab_gap_eV": 2.888, "highest_filled_state_shares": {"Si": 0.0, "O": 0.95, "Hf": 0.05, "Ba": 0.0, "Dy": 0.0}, "lowest_empty_state_shares": {"Si": 0.38, "O": 0.6, "Hf": 0.0, "Ba": 0.02, "Dy": 0.0}, "threshold_shift_V": -2.402, "largest_force_left_eV_per_angstrom": 0.11, "dopants": {"Ba": {"effective_coordination_number": 4.92, "oxygen_bond_angstrom": 2.638, "share_of_its_oxygens_on_Si": 0.41, "share_of_its_oxygens_on_Hf": 0.64}, "Dy": {"effective_coordination_number": 5.65, "oxygen_bond_angstrom": 2.293, "share_of_its_oxygens_on_Si": 0.23, "share_of_its_oxygens_on_Hf": 0.85}}, "Si_O_Si_bridges": 44, "oxygens_on_one_Si": 8, "O_O_bonds": 0}, "structure_from_the_learned_potentials": {"cell_angstrom": [10.5, 10.5, 29.0], "elements": "Si Si Si O Si O Si O O O O Si Si Si Si O O Si O Si Si O O Si O Si O O Si O O Si O Si O Si Si O Si Si Si O O O O O O O O Si O O O O Si O O O O O O O O O O O O O O O O O O Hf Hf O O O O O O O O O Hf O O O O O O O O Hf O O O Hf O Hf O O Hf O Hf Hf Hf O O O Hf O O Hf Hf O O Hf O O Hf Hf O O O Hf Hf O O Hf Hf O Hf O O O O Hf Hf O O Hf O O Ba O O O O Ba Ba O Dy Dy O Ba Ba Ba O O O", "tags": "10111100011101110101110110100110100001000111000001010100100100000101011121111211211122212221211122121122112222222211222211212111121121211212122111111111111111111", "positions_angstrom": [[4.47, 7.355, 10.366], [4.583, 10.281, 6.003], [5.443, 5.03, 12.025], [0.792, 0.264, 10.911], [8.119, 8.848, 12.72], [1.052, 2.9, 11.063], [7.96, 3.932, 8.389], [3.571, 0.845, 5.245], [2.392, 4.998, 7.507], [0.84, 2.812, 15.89], [5.787, 6.938, 9.514], [8.553, 5.932, 11.564], [2.43, 1.911, 5.762], [1.891, 1.45, 11.108], [5.807, 2.606, 10.088], [2.901, 1.137, 9.837], [4.439, 0.126, 7.606], [10.442, 1.847, 14.91], [9.932, 1.533, 7.261], [0.473, 3.757, 12.346], [9.848, 10.156, 10.652], [4.582, 6.398, 11.707], [4.771, 2.489, 8.784], [5.506, 10.08, 11.589], [5.128, 3.698, 11.13], [3.667, 1.329, 8.408], [3.144, 6.788, 9.596], [2.744, 3.464, 5.334], [8.448, 7.494, 6.56], [7.8, 8.849, 14.274], [4.971, 10.422, 13.051], [3.612, 7.319, 6.29], [0.881, 0.49, 15.039], [7.721, 10.218, 5.822], [0.664, 5.128, 5.641], [2.115, 6.365, 8.339], [6.062, 6.389, 8.029], [2.568, 1.311, 12.542], [2.249, 4.91, 5.882], [8.604, 1.15, 8.115], [9.87, 1.815, 5.658], [5.872, 1.054, 10.763], [8.806, 7.323, 12.385], [8.785, 6.287, 9.988], [9.361, 3.34, 5.32], [0.924, 1.578, 5.193], [7.606, 2.42, 7.93], [9.434, 7.773, 7.838], [8.337, 8.736, 5.52], [9.878, 7.28, 9.274], [4.711, 6.505, 7.168], [7.329, 3.418, 9.961], [7.852, 10.403, 7.434], [9.196, 9.953, 12.138], [9.651, 4.77, 6.064], [9.295, 4.494, 7.636], [0.702, 6.371, 9.108], [6.132, 10.405, 5.476], [3.072, 6.178, 5.234], [10.37, 2.639, 13.405], [4.128, 8.732, 5.704], [7.008, 7.414, 7.254], [8.808, 6.131, 5.73], [6.715, 4.896, 8.018], [2.352, 7.602, 7.3], [9.593, 4.717, 11.982], [8.712, 0.802, 5.078], [10.117, 8.619, 10.139], [2.51, 1.845, 7.389], [9.012, 0.619, 9.617], [7.05, 5.44, 11.888], [1.532, 4.749, 12.982], [8.63, 1.717, 23.848], [1.429, 6.997, 20.045], [3.742, 9.509, 18.873], [4.463, 3.528, 18.262], [3.289, 8.247, 14.7], [8.6, 3.467, 21.894], [8.902, 6.398, 17.736], [7.388, 1.689, 20.077], [0.945, 8.703, 23.922], [5.039, 8.981, 20.31], [7.042, 2.896, 17.843], [1.781, 2.969, 18.224], [4.754, 5.205, 22.378], [8.633, 8.709, 23.858], [8.597, 10.456, 21.902], [1.063, 7.168, 18.111], [5.874, 3.458, 22.082], [3.384, 1.709, 23.86], [8.603, 6.967, 21.893], [2.539, 0.811, 19.141], [0.63, 6.961, 22.093], [8.909, 1.829, 18.671], [2.418, 9.646, 17.1], [10.26, 5.682, 20.153], [3.385, 8.7, 23.848], [7.344, 6.958, 23.474], [4.716, 1.973, 20.31], [10.01, 5.213, 22.38], [2.895, 5.605, 16.687], [3.904, 7.646, 18.046], [7.338, 3.462, 23.474], [3.351, 6.938, 21.9], [4.292, 5.661, 18.276], [0.792, 10.372, 19.846], [10.01, 8.708, 22.391], [3.344, 10.462, 21.904], [3.345, 3.449, 21.894], [3.383, 5.196, 23.854], [10.01, 1.71, 22.386], [0.943, 1.711, 23.917], [0.94, 5.211, 23.912], [7.341, 10.46, 23.482], [2.356, 7.669, 16.448], [7.377, 5.034, 19.52], [0.622, 3.46, 22.096], [2.095, 10.456, 23.492], [6.194, 8.706, 23.906], [0.623, 10.458, 22.108], [6.174, 3.33, 19.682], [3.13, 3.148, 19.704], [6.189, 5.209, 23.904], [0.727, 7.387, 15.381], [8.63, 5.217, 23.845], [7.793, 4.758, 17.234], [1.845, 1.24, 17.072], [5.375, 10.474, 18.258], [7.563, 8.405, 19.483], [2.093, 6.952, 23.485], [8.472, 6.684, 19.713], [10.239, 8.602, 20.242], [4.753, 1.71, 22.384], [7.794, 4.839, 15.29], [6.191, 1.715, 23.907], [10.186, 1.537, 20.281], [4.785, 4.923, 20.232], [4.761, 8.704, 22.382], [6.717, 10.16, 19.734], [5.869, 10.459, 22.098], [7.97, 0.175, 18.052], [2.094, 3.456, 23.483], [5.876, 6.955, 22.084], [9.466, 3.62, 17.871], [6.308, 0.971, 16.251], [5.93, 5.719, 17.178], [8.894, 1.606, 15.277], [3.502, 1.38, 15.816], [0.092, 0.472, 18.003], [5.997, 6.888, 14.882], [1.338, 7.27, 13.048], [2.374, 5.223, 19.447], [0.736, 4.872, 17.789], [3.064, 10.475, 14.224], [6.847, 9.126, 11.721], [3.146, 3.791, 14.81], [7.699, 3.145, 13.555], [9.47, 8.871, 16.646], [2.219, 8.853, 20.083], [4.502, 8.954, 10.769], [5.249, 4.677, 13.561]]}, "structure_after_r2SCAN": {"cell_angstrom": [10.5, 10.5, 29.0], "elements": "Si Si Si O Si O Si O O O O Si Si Si Si O O Si O Si Si O O Si O Si O O Si O O Si O Si O Si Si O Si Si Si O O O O O O O O Si O O O O Si O O O O O O O O O O O O O O O O O O Hf Hf O O O O O O O O O Hf O O O O O O O O Hf O O O Hf O Hf O O Hf O Hf Hf Hf O O O Hf O O Hf Hf O O Hf O O Hf Hf O O O Hf Hf O O Hf Hf O Hf O O O O Hf Hf O O Hf O O Ba O O O O Ba Ba O Dy Dy O Ba Ba Ba O O O", "tags": "10111100011101110101110110100110100001000111000001010100100100000101011121111211211122212221211122121122112222222211222211212111121121211212122111111111111111111", "positions_angstrom": [[4.463, 7.388, 10.34], [4.583, 10.281, 6.003], [5.432, 5.062, 11.943], [0.815, 0.284, 10.924], [8.08, 8.876, 12.618], [1.051, 2.925, 10.798], [7.96, 3.932, 8.389], [3.571, 0.845, 5.245], [2.392, 4.998, 7.507], [0.807, 2.805, 15.494], [5.776, 6.957, 9.494], [8.52, 5.977, 11.491], [2.43, 1.911, 5.762], [1.894, 1.506, 11.03], [5.821, 2.624, 10.056], [2.904, 1.074, 9.796], [4.439, 0.126, 7.606], [10.414, 1.826, 14.544], [9.932, 1.533, 7.261], [0.452, 3.788, 12.081], [9.88, 10.183, 10.639], [4.56, 6.435, 11.671], [4.771, 2.489, 8.784], [5.516, 10.104, 11.503], [5.12, 3.753, 11.017], [3.667, 1.329, 8.408], [3.138, 6.799, 9.578], [2.744, 3.464, 5.334], [8.448, 7.494, 6.56], [7.675, 8.937, 14.14], [5.014, 10.469, 12.96], [3.612, 7.319, 6.29], [0.847, 0.479, 14.633], [7.721, 10.218, 5.822], [0.664, 5.128, 5.641], [2.115, 6.365, 8.339], [6.062, 6.389, 8.029], [2.616, 1.476, 12.434], [2.249, 4.91, 5.882], [8.604, 1.15, 8.115], [9.87, 1.815, 5.658], [5.91, 1.079, 10.695], [8.771, 7.363, 12.306], [8.742, 6.359, 9.916], [9.361, 3.34, 5.32], [0.924, 1.578, 5.193], [7.606, 2.42, 7.93], [9.434, 7.773, 7.838], [8.337, 8.736, 5.52], [9.887, 7.308, 9.27], [4.711, 6.505, 7.168], [7.363, 3.423, 9.95], [7.852, 10.403, 7.434], [9.173, 9.979, 12.082], [9.651, 4.77, 6.064], [9.295, 4.494, 7.636], [0.698, 6.377, 9.099], [6.132, 10.405, 5.476], [3.072, 6.178, 5.234], [10.326, 2.626, 13.052], [4.128, 8.732, 5.704], [7.008, 7.414, 7.254], [8.808, 6.131, 5.73], [6.715, 4.896, 8.018], [2.352, 7.602, 7.3], [9.566, 4.747, 11.769], [8.712, 0.802, 5.078], [10.176, 8.649, 10.111], [2.51, 1.845, 7.389], [9.034, 0.635, 9.602], [7.013, 5.497, 11.745], [1.518, 4.777, 12.69], [8.614, 1.757, 23.364], [1.46, 7.06, 19.625], [3.756, 9.554, 18.392], [4.424, 3.596, 17.778], [3.309, 8.194, 14.285], [8.584, 3.508, 21.41], [8.96, 6.363, 17.297], [7.382, 1.715, 19.597], [0.929, 8.743, 23.438], [5.047, 9.02, 19.821], [7.011, 2.917, 17.35], [1.733, 3.038, 17.824], [4.738, 5.245, 21.894], [8.617, 8.749, 23.374], [8.581, 10.496, 21.418], [1.061, 7.251, 17.683], [5.858, 3.498, 21.598], [3.368, 1.75, 23.376], [8.586, 7.007, 21.409], [2.53, 0.834, 18.673], [0.614, 7.001, 21.609], [8.906, 1.84, 18.199], [2.461, 9.693, 16.567], [10.278, 5.718, 19.658], [3.369, 8.74, 23.364], [7.328, 6.998, 22.991], [4.699, 2.017, 19.819], [9.994, 5.253, 21.896], [2.864, 5.657, 16.275], [3.946, 7.698, 17.545], [7.322, 3.503, 22.99], [3.334, 6.979, 21.416], [4.286, 5.709, 17.841], [0.797, 10.403, 19.423], [9.994, 8.748, 21.907], [3.328, 10.502, 21.42], [3.329, 3.489, 21.411], [3.367, 5.236, 23.37], [9.994, 1.751, 21.903], [0.927, 1.751, 23.433], [0.924, 5.251, 23.428], [7.325, 10.5, 22.998], [2.315, 7.681, 16.04], [7.382, 5.047, 19.071], [0.606, 3.501, 21.612], [2.078, 10.496, 23.008], [6.178, 8.746, 23.422], [0.607, 10.498, 21.624], [6.173, 3.348, 19.194], [3.127, 3.216, 19.253], [6.173, 5.249, 23.42], [0.702, 7.461, 14.94], [8.614, 5.257, 23.361], [7.802, 4.764, 16.777], [1.806, 1.3, 16.702], [5.389, 10.51, 17.789], [7.571, 8.412, 18.95], [2.077, 6.992, 23.001], [8.46, 6.692, 19.253], [10.248, 8.647, 19.77], [4.737, 1.75, 21.9], [7.855, 4.865, 14.847], [6.175, 1.756, 23.423], [10.173, 1.576, 19.806], [4.787, 4.956, 19.755], [4.745, 8.744, 21.898], [6.729, 10.18, 19.259], [5.853, 10.5, 21.614], [7.965, 0.186, 17.598], [2.078, 3.497, 22.999], [5.86, 6.995, 21.6], [9.447, 3.622, 17.419], [6.305, 0.946, 15.769], [5.955, 5.751, 16.784], [8.873, 1.598, 14.923], [3.488, 1.43, 15.499], [0.094, 0.471, 17.571], [5.839, 7.01, 14.635], [1.379, 7.301, 12.679], [2.384, 5.3, 19.016], [0.649, 4.959, 17.461], [3.012, 10.45, 14.045], [6.848, 9.136, 11.561], [3.11, 3.763, 14.517], [7.692, 3.107, 13.233], [9.437, 8.837, 16.348], [2.245, 8.896, 19.603], [4.481, 8.99, 10.697], [5.268, 4.66, 13.454]]}, "notes_on_the_results": {"known_limit": "Where our DFT code holds a lanthanide's 4f shell in the core, it uses pslibrary's PAW files with an added f projector. That projector was set by agreement with VASP, so a repeat in VASP isn't wholly independent. "}, "run_times": ["melt and quench of 2 cells with the learned potential PET-MAD, 64 runs (161 atoms): 2,192 to 5,043 s each on 4 vCPUs (AMD EPYC, Intel Xeon).", "r²SCAN relaxation in our DFT code, 128 runs (161 atoms): 113 to 1,314 s each on 16 vCPUs (AMD EPYC, Intel Xeon).", "HSE06 single point in our DFT code, 4 runs (161 atoms): 537 to 1,134 s each on 16 vCPUs (AMD EPYC, Intel Xeon)."]}